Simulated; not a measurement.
{"material": "amorphous Hf₄₀Si₃₆Al₂₄ oxynitride with 45% N", "family": "amorphous high-κ oxides", "design": {"base": "Al", "second": "Si", "second_percent": 36, "third": "Hf", "third_percent": 40, "fourth": null, "fourth_percent": 0, "nitrogen": 45}, "nominal_atomic_percent": {"Al": 9.47, "Hf": 15.78, "N": 27.25, "O": 33.3, "Si": 14.2}, "method": "One cell of this glass, which learned potentials quenched from the melt and DFT then relaxed. One cell's values scatter about the glass's. Springs kept the hot anions from pairing. So fast a quench leaves more disorder than a real glass has, and the composition may really crystallise or unmix. VASP then calculated the cells in r²SCAN+rVV10 at one k-point, without spin. A cell counts as relaxed if no force is over 0.15 eV/Å. A learned potential proposes how the ions follow a strain or a field, and directions in which it slides are pinned. That can leave one cell's modulus a fifth too high. The moduli are Voigt's averages, an upper bound. Neighbours are counted within 1.32 times the cation's usual distance to its three nearest anions, and their means are over the cations. The mean bond length averages each kind of bond's median. The formation energy is from the elements' crystals and molecules, whose runs had their own cutoff and k-meshes, with no correction. The electrons' responses are plain r²SCAN's. The spectrum is of independent electrons on a finer mesh, with the empty bands raised by HSE06's shift. Tauc's line is fitted where α is 30,000 to 200,000 per cm, and no gap is given where it ends well below the cells' lowest transitions. The index is at 633 nm, from ε∞ in a finite field, with that spectrum's dispersion.", "check_against_measurements": {"summary": "Against measurements on dense films and bulk glasses of oxides and oxynitrides, this method's mean error, and its root-mean-square error in a change, were: density 1% low and 5% (45 cases); Young's modulus 18% low and 21% (29 cases); index 1% high and 3% (34 cases); dielectric constant κ 3% low and 37% (76 cases); Tauc gap 13% low and 23% (31 cases, and 1 with no value). Over amorphous materials of all sorts, they were 1% high and 2% for 50 bond lengths, and 1% high and 13% for 53 coordination numbers. No formation energy or thermal conductivity was compared.", "properties": {"density": {"bar": "met", "least_change_taken_as_resolved": "12%"}, "Young's modulus": {"bar": "missed, with an error in a change of 21% (23% among films), against a bar of 11% and 64% for predicting no change", "least_change_taken_as_resolved": "26%"}, "refractive index": {"bar": "missed, with an error in a change of 4.1% among films, against a bar of 3.5% and 19% for predicting no change", "least_change_taken_as_resolved": "7%"}, "dielectric constant κ": {"bar": "missed, with an error in a change of 37% (45% among films), against a bar of 15% and 90% for predicting no change", "least_change_taken_as_resolved": "57%"}, "Tauc gap": {"bar": "missed, with an error in a change of 23%, against a bar of 9% and 39% for predicting no change", "least_change_taken_as_resolved": "26%"}, "mean bond length": {"bar": "missed, with an error in a change of 2.7% among films, against a bar of 2% and 22% for predicting no change", "least_change_taken_as_resolved": "4%"}, "mean coordination number": {"bar": "missed, with an error in a change of 13% (15% among films), against a bar of 10% and 69% for predicting no change", "least_change_taken_as_resolved": "17%"}}}, "atoms_in_the_cell": {"Al": 9, "Hf": 16, "N": 27, "O": 33, "Si": 14}, "density_g_per_cm3": 6.158, "youngs_modulus_gpa": 167.407, "mean_coordination": 4.744, "mean_bond_length_angstrom": 1.929, "formation_energy_ev_per_atom": -2.404, "static_dielectric_constant": 13.452, "refractive_index": 2.086, "tauc_gap_ev": 3.845, "bulk_modulus_gpa": 132.941, "shear_modulus_gpa": 64.88, "electronic_dielectric_constant": 4.183, "hse06_gap_between_levels_at_gamma_ev": 3.746, "failures": [], "structure_from_the_learned_potential": {"cubic_cell_side_angstrom": 10.598, "positions_angstrom": {"Al": [[9.806, 1.262, 4.858], [4.17, 3.674, 6.165], [5.598, 9.117, 6.821], [2.108, 2.098, 6.831], [0.314, 9.333, 3.414], [2.27, 7.884, 5.452], [4.948, 10.507, 9.398], [5.346, 1.061, 5.705], [8.14, 0.51, 7.456]], "Hf": [[4.067, 6.395, 8.046], [4.538, 8.358, 0.585], [4.299, 3.132, 9.425], [8.713, 4.161, 7.79], [7.033, 5.765, 9.915], [0.525, 6.729, 7.385], [7.269, 2.504, 10.091], [7.32, 8.039, 2.938], [7.705, 1.042, 2.546], [1.457, 1.829, 3.131], [4.727, 2.276, 2.533], [1.949, 4.766, 4.348], [9.878, 4.886, 0.83], [4.376, 9.777, 3.629], [7.422, 6.63, 6.233], [2.199, 9.148, 8.676]], "N": [[9.459, 10.391, 6.084], [8.311, 4.572, 5.329], [5.94, 3.979, 10.155], [7.278, 5.57, 7.912], [6.249, 6.433, 4.095], [2.932, 7.055, 0.835], [8.387, 2.303, 4.235], [0.014, 4.755, 7.811], [1.446, 1.463, 0.987], [8.326, 10.374, 9.124], [0.444, 8.138, 8.97], [9.34, 7.437, 6.426], [2.547, 7.734, 7.272], [2.047, 2.677, 8.688], [10.578, 6.819, 0.783], [5.418, 8.612, 2.362], [0.373, 3.476, 3.888], [3.185, 0.524, 2.672], [8.541, 4.278, 10.002], [5.721, 0.946, 3.754], [3.39, 10.027, 10.455], [5.26, 7.186, 6.474], [0.665, 3.845, 10.43], [8.306, 7.626, 10.039], [1.223, 9.273, 5.031], [4.974, 6.608, 9.982], [0.932, 1.423, 5.513]], "O": [[1.389, 8.548, 2.341], [6.557, 0.246, 6.728], [3.663, 7.696, 4.347], [4.451, 4.402, 7.754], [7.368, 8.626, 5.076], [8.949, 4.462, 2.564], [1.329, 6.363, 5.426], [2.358, 3.724, 6.097], [3.901, 1.854, 6.484], [8.149, 2.24, 7.967], [5.589, 1.5, 9.173], [1.512, 5.809, 2.69], [3.294, 4.35, 0.048], [7.164, 6.229, 1.702], [6.471, 2.035, 1.373], [6.108, 9.36, 10.135], [4.386, 9.477, 8.125], [4.582, 9.953, 5.572], [10.532, 1.185, 9.46], [1.592, 0.027, 7.508], [7.826, 9.785, 2.225], [4.029, 1.861, 0.637], [10.335, 0.489, 3.291], [9.434, 8.468, 3.841], [8.777, 1.358, 0.735], [5.913, 2.964, 5.739], [10.057, 9.543, 0.424], [4.069, 5.156, 5.02], [6.301, 3.862, 3.359], [4.735, 5.269, 1.955], [3.054, 3.144, 3.377], [2.21, 5.621, 8.635], [6.993, 8.475, 7.789]], "Si": [[1.447, 7.071, 1.671], [1.284, 4.3, 8.867], [9.978, 8.009, 10.306], [9.466, 0.264, 10.286], [6.156, 5.421, 2.725], [4.789, 6.639, 4.951], [7.131, 3.418, 4.785], [9.361, 3.889, 4.006], [1.028, 2.22, 10.113], [2.928, 0.656, 0.969], [9.011, 8.755, 5.441], [7.495, 8.893, 9.281], [3.931, 5.711, 0.547], [0.747, 10.436, 6.118]]}}, "structure_relaxed_by_dft": {"cubic_cell_side_angstrom": 10.585, "positions_angstrom": {"Al": [[9.804, 1.292, 4.856], [4.166, 3.663, 6.156], [5.588, 9.099, 6.819], [2.113, 2.084, 6.828], [0.308, 9.336, 3.398], [2.268, 7.883, 5.44], [4.936, 10.493, 9.389], [5.347, 1.052, 5.708], [8.136, 0.504, 7.448]], "Hf": [[4.068, 6.379, 8.033], [4.529, 8.365, 0.596], [4.298, 3.125, 9.417], [8.705, 4.142, 7.792], [7.022, 5.754, 9.907], [0.52, 6.724, 7.359], [7.266, 2.478, 10.083], [7.329, 8.035, 2.937], [7.707, 1.03, 2.548], [1.46, 1.832, 3.131], [4.732, 2.273, 2.524], [1.954, 4.757, 4.349], [9.867, 4.889, 0.824], [4.361, 9.77, 3.64], [7.41, 6.627, 6.246], [2.199, 9.124, 8.672]], "N": [[9.442, 10.39, 6.077], [8.301, 4.579, 5.333], [5.935, 3.962, 10.173], [7.261, 5.547, 7.898], [6.241, 6.418, 4.082], [2.921, 7.054, 0.817], [8.373, 2.306, 4.241], [0.014, 4.751, 7.788], [1.433, 1.473, 0.994], [8.309, 10.368, 9.126], [0.442, 8.121, 8.954], [9.334, 7.437, 6.4], [2.536, 7.729, 7.258], [2.05, 2.663, 8.68], [10.567, 6.818, 0.794], [5.416, 8.627, 2.366], [0.365, 3.458, 3.901], [3.19, 0.533, 2.662], [8.528, 4.26, 9.981], [5.725, 0.942, 3.761], [3.381, 10.024, 10.444], [5.251, 7.183, 6.455], [0.656, 3.85, 10.399], [8.299, 7.618, 10.044], [1.224, 9.276, 5.015], [4.961, 6.593, 9.971], [0.937, 1.423, 5.514]], "O": [[1.396, 8.546, 2.341], [6.551, 0.232, 6.732], [3.656, 7.688, 4.329], [4.454, 4.397, 7.741], [7.344, 8.628, 5.056], [8.938, 4.454, 2.552], [1.335, 6.356, 5.413], [2.351, 3.716, 6.098], [3.898, 1.844, 6.476], [8.143, 2.229, 7.945], [5.586, 1.495, 9.159], [1.52, 5.791, 2.683], [3.273, 4.345, 0.037], [7.155, 6.218, 1.695], [6.467, 2.008, 1.374], [6.095, 9.339, 10.127], [4.379, 9.439, 8.132], [4.572, 9.939, 5.583], [10.523, 1.181, 9.441], [1.584, 0.016, 7.507], [7.819, 9.767, 2.179], [4.017, 1.869, 0.625], [10.308, 0.505, 3.287], [9.413, 8.472, 3.824], [8.782, 1.367, 0.743], [5.901, 2.964, 5.734], [10.059, 9.536, 0.429], [4.063, 5.149, 5.02], [6.294, 3.851, 3.35], [4.721, 5.254, 1.949], [3.056, 3.145, 3.381], [2.218, 5.61, 8.589], [6.985, 8.448, 7.785]], "Si": [[1.45, 7.064, 1.673], [1.291, 4.29, 8.838], [9.971, 8.003, 10.296], [9.46, 0.266, 10.279], [6.144, 5.408, 2.718], [4.784, 6.635, 4.934], [7.124, 3.42, 4.786], [9.344, 3.895, 4.006], [1.024, 2.222, 10.103], [2.915, 0.666, 0.965], [8.988, 8.759, 5.429], [7.484, 8.88, 9.28], [3.913, 5.703, 0.542], [0.74, 10.426, 6.114]]}}, "run_times": ["melt and quench on the learned potential PET-MAD-S 1.6 (with VASP's single points, to correct its pressure), 6 runs (99 to 104 atoms): 3,444 to 11,661 s each on 4 vCPUs (AMD EPYC, Intel Xeon).", "r²SCAN+rVV10 relaxation in VASP, 6 runs (99 to 104 atoms): 190 to 596 s each on 16 vCPUs (AMD EPYC, Intel Xeon).", "r²SCAN response to a field in VASP, 4 runs (99 to 104 atoms): 1,277 to 1,743 s each on 16 vCPUs (AMD EPYC).", "r²SCAN+rVV10 force constants in VASP, 4 runs (99 to 104 atoms): 533 to 805 s each on 16 vCPUs (AMD EPYC).", "r²SCAN+rVV10 elastic constants in VASP, 6 runs (99 to 104 atoms): 571 to 1,376 s each on 16 vCPUs (AMD EPYC, Intel Xeon).", "HSE06 levels in VASP, 4 runs (99 to 104 atoms): 117 to 164 s each on 16 vCPUs (AMD EPYC, Intel Xeon).", "r²SCAN optical spectrum in VASP, 4 runs (99 to 104 atoms): 472 to 1,000 s each on 16 vCPUs (AMD EPYC, Intel Xeon)."]}